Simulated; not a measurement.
{"formula": "Cs3Ag2VCl9", "space_group": "P-3m1", "property": "relaxed structure and formation energy", "method": {"name": "r²SCAN+U+rVV10 (U = 1 eV on V)", "program": "dft", "known_error": "On oxides and halides with a U in our tests, it missed measured formation enthalpies by 0.03 eV per atom and volumes by 2% on average. Its competing phases and elements may have used any of our builds. Put on one zero, their energies agreed within 0.13 meV per atom in nine of ten, but about one magnetic run in fifty ended in another state."}, "notes": ["A learned potential took the relaxation's first steps, and DFT finished it. No distortion of lower symmetry was looked for, except any that an order of spins or orbitals brings, so the crystal may be unstable against one.", "The hull is built from a list of measured and predicted phases of these elements, in the same method. Most of those were relaxed by a learned potential and then loosely by DFT, which in a few left the potential's cell as it was.", "The energies of the metals with a U, and of O₂, F₂ and Cl₂, each have a shift that is fitted to measured formation enthalpies.", "The states at the Fermi level are averaged over about 0.1 eV.", "A label such as Cs1 counts that element's sites, in the structure's order.", "The formation energy is relative to bcc Cs, fcc Ag, V's fitted energy and Cl₂'s fitted energy.", "Our list of phases has no other structure of this formula, so none was compared.", "r²SCAN+U+rVV10 can choose the wrong magnetic order, or give one to a crystal that really has none."], "caution": "Some of these results are doubtful; see the notes after them.", "values": {"formation_energy_eV_per_atom": -1.58, "energy_above_hull_meV_per_atom": 8, "band_gap_eV": 0.0, "states_at_fermi_level_per_eV_per_atom": 0.15, "unenhanced_sommerfeld_coefficient_mJ_per_K2_per_mol_of_atoms": 0.36, "density_g_per_cm3": 4.07, "volume_Å3_per_atom": 26.76, "magnetic_order": "antiferromagnetic", "kind_of_order_is_decided_in_this_method": true, "net_moment_μB_per_formula_unit": 0.0, "dimensions_of_bonding": 3, "is_polar": false, "nearest_neighbours_Å": {"V–Cl": 2.4, "Ag–Cl": 2.55, "Cs–Cl": 3.58}, "neighbours": {"Cs1": "12 Cl (6 at 3.61 and 6 at 3.65 Å) [CsCl₁₂ cuboctahedron]", "Cs2": "12 Cl (3 at 3.58, 6 at 3.62 and 3 at 3.64 Å) [CsCl₁₂ cuboctahedron]", "Ag": "6 Cl (3 at 2.55 and 3 at 2.72 Å) [AgCl₆ octahedron]", "V": "6 Cl at 2.40 Å [VCl₆ octahedron]", "Cl1": "2 Ag at 2.55 Å (180° apart) and 4 Cs (2 at 3.58 and 2 at 3.61 Å)", "Cl2": "1 V at 2.40 Å, 1 Ag at 2.72 Å (V–Cl–Ag 179°) and 4 Cs (2 at 3.62, 1 at 3.64 and 1 at 3.65 Å)"}, "lowest_mixture_of_other_formulas": [{"formula": "Cs3V2Cl9", "space_group": "P6_3/mmc", "share_of_atoms": 0.467, "formation_energy_eV_per_atom": -1.935, "structure_is_from": "the Materials Project"}, {"formula": "CsAgCl3", "space_group": "I4/mmm", "share_of_atoms": 0.333, "formation_energy_eV_per_atom": -1.346, "structure_is_from": "the Materials Project"}, {"formula": "CsAgCl2", "space_group": "Cmcm", "share_of_atoms": 0.133, "formation_energy_eV_per_atom": -1.462, "structure_is_from": "the Materials Project"}, {"formula": "AgCl", "space_group": "Fm-3m", "share_of_atoms": 0.067, "formation_energy_eV_per_atom": -0.617, "structure_is_from": "the Materials Project"}], "energy_above_that_mixture_meV_per_atom": 8}, "structure": {"cell": {"a": 7.223, "c": 8.884}, "sites": [["Cs", "1a", 0, 0, 0], ["Cs", "2d", "1/3", "2/3", 0.3281], ["Ag", "2d", "1/3", "2/3", 0.8347], ["V", "1b", 0, 0, 0.5], ["Cl", "3e", 0.5, 0, 0], ["Cl", "6i", 0.1576, 0.8424, 0.6548]], "relaxed_in": "r²SCAN+U+rVV10 (U = 1 eV on V)", "before_relaxation": {"source": "a calculated one from the Alexandria database", "space_group": "P-3m1", "cell": {"a": 7.474, "c": 9.126}, "sites": [["Cs", "1a", 0, 0, 0], ["Cs", "2d", "1/3", "2/3", 0.3155], ["Ag", "2d", "1/3", "2/3", 0.8424], ["V", "1b", 0, 0, 0.5], ["Cl", "3e", 0.5, 0, 0], ["Cl", "6i", 0.1502, 0.8498, 0.648]]}}, "notes_on_the_results": {"notes": ["Through its 6 Cl, Ag shares corners with 3 Ag (Ag–Cl–Ag 180°) and 3 V. Through its 6 Cl, V shares corners with 6 Ag. That count leaves out Cs.", "Occupations of the d shells' natural orbitals, out of 1 for each spin, with U = 1 eV on V: V, majority 0.99 × 2, 0.29 × 2, 0.13 and minority 0.23 × 2, 0.09, 0.07 × 2.", "The electrons with a U may settle in several states, and this is the lowest that a search found in this cell.", "Its Fermi level lies about 0.1 eV below a gap of about 1.0 eV, with 2 holes between them for every 30 atoms.", "The crystal comes out as a metal with its U, which suits insulators: a U favours moments, and an order of charges or orbitals that would open a gap can be missed."]}, "run_times": {"relaxation_and_ground_state": ["The learned potential PET-OMat, first guess at the structure, which DFT may not use (15 atoms): 8 s on 4 vCPUs (Intel Xeon).", "r²SCAN+U+rVV10 single point, 2 runs (15 atoms): 40 s (100 k-points, light settings) and 1.8 min (18 k-points, spin-polarised) on 4 vCPUs (Intel Xeon).", "r²SCAN+U+rVV10 search for the lowest filling of the orbitals, 2 runs (spin-polarised, light settings): 2.8 min (30 atoms, 4 k-points) and 9.9 min (15 atoms, 9 k-points) on 4 vCPUs (Intel Xeon).", "r²SCAN+U+rVV10 single point, 7 runs (spin-polarised): from 32 s (15 atoms, 18 k-points) to 75 s (30 atoms, 9 k-points, light settings) on 4 vCPUs (Intel Xeon), summing to 5.1 min.", "r²SCAN+U+rVV10 single point, 19 runs (spin-polarised): from 15 s (15 atoms, 4×4×4 k-mesh, light settings) to 4.4 min (30 atoms, 144 k-points) on 16 vCPUs (Intel Xeon), summing to 20 min.", "r²SCAN+U+rVV10 relaxation (15 atoms, 100 k-points, spin-polarised, 7 steps): 83 s on 16 vCPUs (Intel Xeon).", "r²SCAN+U+rVV10 single point with band energies (30 atoms, 144 k-points, bands at 51 k-points, spin-polarised): 3.0 min on 16 vCPUs (Intel Xeon).", "Together these used 7.8 vCPU-hours."]}}